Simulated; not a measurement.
{"formula": "Sn2OF2", "space_group": "C2/m", "property": "infrared spectrum", "method": {"name": "r²SCAN+rVV10, from the harmonic vibrations at Γ and the Born charges, with the response to a field in r²SCAN", "program": "dft", "known_error": "In our tests of r²SCAN on 200 measured infrared and Raman lines of 41 crystals, half of the frequencies were within 1.6% and nine in ten within 7%, soft ones worst, but no intensity was compared with a measurement."}, "notes": ["By symmetry, the optical modes are 8Ag + 7Bg, seen in Raman spectra alone; and 5Au + 7Bu, seen in infrared spectra alone.", "Only a few kinds of bond are examined in naming a mode's motion, so it may also stretch others.", "The lines are at their harmonic, transverse frequencies. Stability away from Γ wasn't calculated. Intensities are areas, averaged over directions and for a mole of the formula as it's written. A relative one has the largest as 100, and is null where symmetry forbids the line. Brackets give the direction of the field that is absorbed. Only the main shares of the kinetic energy are given.", "The values leave out spin–orbit coupling.", "The remaining notes are on the crystal's structure and ground state.", "The gap in r²SCAN+rVV10 is typically 20 to 30% too narrow, by our tests."], "caution": "The crystal's structure or ground state is in some doubt; see the notes after the results.", "structure": {"cell": {"a": 9.216, "b": 7.872, "c": 5.013, "beta": 97.35}, "sites": [["Sn", "4g", 0, 0.2083, 0], ["Sn", "4i", 0.288, 0, 0.4861], ["O", "4i", 0.1071, 0, 0.1987], ["F", "8j", 0.1768, 0.1816, 0.7046]], "relaxed_in": "r²SCAN+rVV10", "starting_structure": "a measured one from the Crystallography Open Database"}, "values": {"infrared_active_lines": 12, "strongest_line_cm-1": 529, "its_intensity_km_per_mol": 1074, "total_intensity_km_per_mol": 3066, "highest_polar_longitudinal_frequency_cm-1": 639, "lines": [{"frequency_cm-1": 44, "symmetry": "Bg", "relative_intensity": null, "raman_active": true, "kinetic_energy": "Sn 91%"}, {"frequency_cm-1": 68, "symmetry": "Ag", "relative_intensity": null, "raman_active": true, "kinetic_energy": "F 69%, O 22%"}, {"frequency_cm-1": 81, "symmetry": "Bg", "relative_intensity": null, "raman_active": true, "kinetic_energy": "Sn 92%"}, {"frequency_cm-1": 90, "symmetry": "Au (∥ b)", "relative_intensity": 0, "raman_active": false, "kinetic_energy": "Sn 62%, F 33%"}, {"frequency_cm-1": 95, "symmetry": "Bu (⊥ b)", "relative_intensity": 18, "raman_active": false, "kinetic_energy": "Sn 57%, F 41%", "motion": "stretches Sn–F"}, {"frequency_cm-1": 100, "symmetry": "Ag", "relative_intensity": null, "raman_active": true, "kinetic_energy": "Sn 85%"}, {"frequency_cm-1": 116, "symmetry": "Au (∥ b)", "relative_intensity": 19, "raman_active": false, "kinetic_energy": "F 79%, Sn 21%"}, {"frequency_cm-1": 118, "symmetry": "Bu (⊥ b)", "relative_intensity": 19, "raman_active": false, "kinetic_energy": "F 70%, Sn 17%"}, {"frequency_cm-1": 119, "symmetry": "Bg", "relative_intensity": null, "raman_active": true, "kinetic_energy": "F 88%"}, {"frequency_cm-1": 127, "symmetry": "Ag", "relative_intensity": null, "raman_active": true, "kinetic_energy": "Sn 92%"}, {"frequency_cm-1": 137, "symmetry": "Au (∥ b)", "relative_intensity": 3, "raman_active": false, "kinetic_energy": "F 77%, Sn 23%"}, {"frequency_cm-1": 143, "symmetry": "Bg", "relative_intensity": null, "raman_active": true, "kinetic_energy": "F 69%, Sn 31%"}, {"frequency_cm-1": 160, "symmetry": "Bu (⊥ b)", "relative_intensity": 5, "raman_active": false, "kinetic_energy": "Sn 57%, F 35%"}, {"frequency_cm-1": 180, "symmetry": "Bg", "relative_intensity": null, "raman_active": true, "kinetic_energy": "Sn 60%, F 40%"}, {"frequency_cm-1": 195, "symmetry": "Bu (⊥ b)", "relative_intensity": 4, "raman_active": false, "kinetic_energy": "Sn 79%, F 21%"}, {"frequency_cm-1": 208, "symmetry": "Ag", "relative_intensity": null, "raman_active": true, "kinetic_energy": "Sn 52%, F 43%"}, {"frequency_cm-1": 237, "symmetry": "Ag", "relative_intensity": null, "raman_active": true, "kinetic_energy": "F 60%, Sn 23%, O 17%"}, {"frequency_cm-1": 262, "symmetry": "Bu (⊥ b)", "relative_intensity": 4, "raman_active": false, "kinetic_energy": "O 69%, F 21%"}, {"frequency_cm-1": 274, "symmetry": "Ag", "relative_intensity": null, "raman_active": true, "kinetic_energy": "O 50%, Sn 29%, F 21%"}, {"frequency_cm-1": 306, "symmetry": "Bg", "relative_intensity": null, "raman_active": true, "kinetic_energy": "F 90%", "motion": "stretches Sn–F"}, {"frequency_cm-1": 317, "symmetry": "Au (∥ b)", "relative_intensity": 17, "raman_active": false, "kinetic_energy": "F 95%", "motion": "stretches Sn–F"}, {"frequency_cm-1": 329, "symmetry": "Bu (⊥ b)", "relative_intensity": 47, "raman_active": false, "kinetic_energy": "F 84%", "motion": "stretches Sn–F"}, {"frequency_cm-1": 352, "symmetry": "Ag", "relative_intensity": null, "raman_active": true, "kinetic_energy": "F 92%", "motion": "stretches Sn–F"}, {"frequency_cm-1": 431, "symmetry": "Bg", "relative_intensity": null, "raman_active": true, "kinetic_energy": "O 96%", "motion": "stretches Sn–O"}, {"frequency_cm-1": 497, "symmetry": "Au (∥ b)", "relative_intensity": 51, "raman_active": false, "kinetic_energy": "O 88%", "motion": "stretches Sn–O"}, {"frequency_cm-1": 529, "symmetry": "Bu (⊥ b)", "relative_intensity": 100, "raman_active": false, "kinetic_energy": "O 92%", "motion": "stretches Sn–O"}, {"frequency_cm-1": 638, "symmetry": "Ag", "relative_intensity": null, "raman_active": true, "kinetic_energy": "O 96%", "motion": "stretches Sn–O"}]}, "ground_state": {"method": "r²SCAN+rVV10", "program": "dft", "energy_above_hull_meV_per_atom": 12, "magnetic_order": "none"}, "notes_on_the_results": {"notes": ["The Born charges, as means over directions and each element's atoms, are 2.93 for Sn, −2.43 for O and −1.72 for F. A line's dipole needn't follow from the mean Born charges, since their principal values run from 2.08 to 3.47 for Sn, from −4.00 to −0.65 for O and from −3.03 to −0.74 for F.", "The remaining notes are on the crystal's structure and ground state.", "Learned potentials relaxed some other structures of this formula and put them higher, and DFT didn't calculate them, so one may still be lower."]}, "run_times": {"this_property": ["r²SCAN+rVV10 finite-difference Γ-point phonons with their ground state (10 atoms, 90 k-points): 52 s on 16 vCPUs (AMD EPYC).", "r²SCAN DFPT permittivity and Born charges with their ground state (10 atoms, 90 k-points, further k-points of its own for the field's response): 19 s on 16 vCPUs (AMD EPYC).", "Together these used 19 vCPU-minutes."]}}